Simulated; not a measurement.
{"formula": "BaSe3", "space_group": "P-42_1m", "property": "band gap under pressure", "method": {"name": "r²SCAN+rVV10, from cells of slightly less and more volume with the shape and atoms relaxed, at 0 K", "program": "dft", "known_error": "In our tests of r²SCAN on nine mostly stiff crystals without moments, the gap's dE/d ln V was on average 1.0 eV from the measured one and its dE/dP 7 meV per GPa, though a soft crystal's error per GPa can be many times that."}, "notes": ["The remaining notes are on the crystal's structure and ground state.", "The gap in r²SCAN+rVV10 is typically 20 to 30% too narrow, by our tests."], "caution": "Some of these results are doubtful; see the notes after them.", "values": {"gap_slope_with_pressure_meV_per_GPa": 16.1, "gap_slope_with_log_volume_eV": -0.58, "least_direct_gap_slope_with_log_volume_eV": 0.16, "hydrostatic_bulk_modulus_GPa": 36.3}, "structure": {"cell": {"a": 7.297, "c": 4.233}, "sites": [["Ba", "2a", 0, 0, 0], ["Se", "2c", 0, 0.5, 0.1713], ["Se", "4e", 0.1917, 0.6917, 0.4848]], "relaxed_in": "r²SCAN+rVV10", "starting_structure": "a measured one from the Crystallography Open Database"}, "ground_state": {"method": "r²SCAN+rVV10", "program": "dft", "energy_above_hull_meV_per_atom": 0, "band_gap_eV": 1.32, "magnetic_order": "none"}, "notes_on_the_results": {"notes": ["With 2% less and more volume (steps of 0.02 in ln V), and the shape and atoms relaxed, the pressure changes by +0.76 and −0.69 GPa, which is a bulk modulus of 36.3 GPa. Each 1% of volume changes a by 0.29% and c by 0.42%.", "The r²SCAN+rVV10 gap changes by +10 meV when squeezed and by −13 meV when stretched, so dE/d ln V is −0.58 eV and dE/dP is 16.1 meV per GPa.", "The least direct gap changes by −4 meV when squeezed and by +2 meV when stretched, so its dE/d ln V is 0.16 eV and its dE/dP is −4.5 meV per GPa.", "A slope of under 1 eV in the volume is within the method's error, so even its sign is unsure.", "The remaining notes are on the crystal's structure and ground state.", "Learned potentials relaxed some other structures of this formula and put them higher, and DFT didn't calculate them, so one may still be lower."]}, "run_times": {"this_property": ["r²SCAN+rVV10 relaxation in a fixed cell, 5 runs (8 atoms, 160 k-points): from 8 s (2 steps) to 15 s (4 steps) on 16 vCPUs (AMD EPYC), summing to 58 s.", "r²SCAN+rVV10 single point with band energies, 3 runs (8 atoms, bands at 28 k-points): from 13 s (54 k-points) to 15 s (48 k-points) on 4 vCPUs (AMD EPYC), summing to 42 s.", "Together these used 18 vCPU-minutes."]}}